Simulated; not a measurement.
{"formula": "Ba3Gd4O9", "space_group": "R32", "property": "relaxed structure and formation energy", "method": {"name": "r²SCAN", "program": "dft", "known_error": "On oxides and halides in our tests, it missed measured formation enthalpies by 0.07 eV per atom and volumes by 1% on average. Its competing phases and elements may have used any of our builds. Put on one zero, their energies agreed within 0.13 meV per atom in nine of ten, but about one magnetic run in fifty ended in another state."}, "notes": ["A learned potential took the relaxation's first steps, and DFT finished it. No distortion of lower symmetry was looked for, except any that an order of spins or orbitals brings, so the crystal may be unstable against one.", "The hull is built from a list of measured and predicted phases of these elements, in the same method. Most of those were relaxed by a learned potential and then loosely by DFT, which in a few left the potential's cell as it was.", "A label such as Ba1 counts that element's sites, in the structure's order.", "The formation energy is relative to bcc Ba, ferromagnetic hcp Gd and O₂ molecules.", "The gap in r²SCAN is typically 20 to 30% too narrow, by our tests.", "r²SCAN can choose the wrong magnetic order, or give one to a crystal that really has none."], "caution": "Some of these results are doubtful; see the notes after them.", "structure": {"cell": {"a": 6.166, "c": 25.814}, "sites": [["Ba", "3a", 0, 0, 0], ["Ba", "6c", 0, 0, 0.4163], ["Gd", "6c", 0, 0, 0.1557], ["Gd", "6c", 0, 0, 0.2818], ["O", "9d", 0.4266, 0, 0], ["O", "18f", 0.0134, 0.5805, 0.4438]], "relaxed_in": "r²SCAN", "before_relaxation": {"source": "a calculated one, made by putting other elements into a structure from the Materials Project or the Crystallography Open Database and relaxing it with the learned potential PET-OMat", "space_group": "R32", "cell": {"a": 6.226, "c": 25.853}, "sites": [["Ba", "3a", 0, 0, 0], ["Ba", "6c", 0, 0, 0.418], ["Gd", "6c", 0, 0, 0.1557], ["Gd", "6c", 0, 0, 0.2822], ["O", "9d", 0.4273, 0, 0], ["O", "18f", 0.013, 0.5756, 0.4437]]}}, "values": {"formation_energy_eV_per_atom": -3.356, "energy_above_hull_meV_per_atom": 33, "cohesive_energy_eV_per_atom": 6.34, "band_gap_eV": 3.54, "gap_is_direct": true, "least_direct_gap_eV": 3.54, "density_g_per_cm3": 6.94, "volume_Å3_per_atom": 17.71, "magnetic_order": "antiferromagnetic", "kind_of_order_is_decided_in_this_method": false, "net_moment_μB_per_formula_unit": 0.0, "dimensions_of_bonding": 3, "is_polar": false, "nearest_neighbours_Å": {"Gd–O": 2.24, "Ba–O": 2.63}, "neighbours": {"Ba1": "9 O (3 at 2.63 and 6 at 3.43 Å) [3 more O at 3.54 Å]", "Ba2": "6 O (3 at 2.72 and 3 at 2.82 Å) [3 more O at 3.61 Å]", "Gd1": "6 O (3 at 2.24 and 3 at 2.48 Å) [GdO₆ trigonal prism]", "Gd2": "6 O (3 at 2.27 and 3 at 2.33 Å) [GdO₆ octahedron, angles 82 to 95°]", "O1": "2 Gd at 2.27 Å (157° apart) and 3 Ba (1 at 2.63 and 2 at 2.82 Å)", "O2": "3 Gd (1 at 2.24, 1 at 2.33 and 1 at 2.48 Å) and 2 Ba at 2.72 and 3.43 Å"}, "shortest_distances_of_other_pairs_Å": {"Gd–Gd": 3.26, "Ba–Gd": 3.47}, "lowest_mixture_of_other_formulas": [{"formula": "BaGd2O4", "space_group": "Pnma", "share_of_atoms": 0.875, "formation_energy_eV_per_atom": -3.479, "structure_is_from": "the Materials Project"}, {"formula": "BaO", "space_group": "Fm-3m", "share_of_atoms": 0.125, "formation_energy_eV_per_atom": -2.759, "structure_is_from": "the Materials Project"}], "energy_above_that_mixture_meV_per_atom": 33}, "notes_on_the_results": {"notes": ["Through its 9 O, Ba1 shares faces with 2 Gd, edges with 6 Ba and 6 Gd, and corners with 6 Gd. Through its 6 O, Ba2 shares a face with 1 Gd, edges with 3 Ba and 3 Gd, and corners with 3 Ba (Ba–O–Ba 162°) and 6 Gd. Through its 6 O, Gd1 shares faces with 1 Ba and 1 Gd, edges with 3 Gd, and corners with 9 Ba and 3 Gd (Gd–O–Gd 155°). Through its 6 O, Gd2 shares faces with 1 Ba and 1 Gd, edges with 6 Ba, and corners with 6 Gd (Gd–O–Gd 155 to 157°).", "Another structure of this formula, one built by analogy in space group R3, is level with the crystal, and has nearly the same volume.", "The magnetic order is undecided, since the lowest states are too close to rank with confidence.", "The gap depends on the order: in r²SCAN and on the same k-points, another state, with a net moment of 14.0 μB per formula unit, has a gap that is 0.19 eV narrower.", "The band gap is direct, at Γ."]}, "run_times": {"relaxation_and_ground_state": ["r²SCAN single point, 11 runs (spin-polarised): from 12 s (16 atoms, 32 k-points, light settings) to 22 s (32 atoms, 16 k-points, light settings) on 4 vCPUs (AMD EPYC), summing to 3.1 min.", "r²SCAN single point, 12 runs (spin-polarised): from 11 s (32 atoms, 16 k-points, light settings) to 25 s (16 atoms, 196 k-points) on 16 vCPUs, summing to 3.0 min.", "r²SCAN relaxation (16 atoms, 32 k-points, spin-polarised, 6 steps): 13 s on 16 vCPUs (AMD EPYC).", "r²SCAN single point with band energies, 2 runs (16 atoms, 196 k-points, spin-polarised): 21 s (bands at 25 k-points) and 30 s (bands at 50 k-points) on 16 vCPUs (AMD EPYC).", "Together these used 77 vCPU-minutes."]}}